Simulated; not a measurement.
{"formula": "C16H12MnN2O4", "space_group": "P-1", "property": "surface energy and band edges", "of": {"face": "(0 1 1)", "termination": "NH, with H (out of CH) at 0.24 Å, C at 0.61 Å, C at 0.75 Å, 2 C (out of C2H) at 2.00 Å and H at 2.39 Å beneath it as cut"}, "method": {"name": "r²SCAN+rVV10 on a slab, with HSE06 for the band edges that are marked so", "program": "dft", "known_error": "Magnets with a gap are untested, and on ten faces of other crystals ionisation energies were on average 0.8 eV too low in r²SCAN and 0.4 eV off in HSE06, and up to 1.7 and 1.1 too low."}, "notes": ["The slab was started in the crystal's magnetic order, and no other was tried at the face.", "The band edges are the crystal's own, and leave out the face's states in the gap.", "Layers, chains or molecules can stay where the learned potential left them, with forces under the limit, so the outer atoms' moves are unsure.", "The moments are sizes, for each element's outermost atoms, however deep those lie. Each is within a sphere whose radius is about 0.4 of its atom's shortest bond, so a change in that bond at the face changes the value by that alone.", "The cut isn't flat, but goes round some atoms.", "The cut breaks 4.1 N–Mn (2.33 Å) bonds per nm², for the two new faces together.", "The slab's atoms weren't shaken in DFT, so any distortion that orders the orbitals at the face may have been missed. In our tests with a U on six faces whose ions have a choice of orbitals, shaking lowered two surface energies, by 12 and 23%.", "The slab is bare and stoichiometric. A learned potential (PET-OMat) chose its cut and starting positions, from which r²SCAN+rVV10 relaxed it, with its middle held. A reconstruction may have been missed.", "The remaining notes are on the crystal's structure and ground state.", "Without a U, the gap in r²SCAN+rVV10 of a compound with moments on an open d shell can be several times too narrow.", "r²SCAN+rVV10 can choose the wrong magnetic order, or give one to a crystal that really has none."], "caution": "Some of these results are doubtful; see the notes after them.", "values": {"surface_energy_J_per_m2": 0.32, "ionisation_energy_eV": 5.68, "electron_affinity_eV": 4.52, "ionisation_energy_hse06_eV": 6.82, "electron_affinity_hse06_eV": 4.16, "gap_at_face_eV": 0.95, "filled_surface_states_above_valence_top_eV": 0.21, "tensile_surface_stress_averaged_over_directions_N_per_m": 0.4, "outer_atoms_move_out_from_slab_middle_A": {"N": -0.13, "H": -0.05}, "moment_within_spheres_of_topmost_atoms_μB": {"Mn": 4.09}, "their_moment_within_spheres_in_the_crystal_μB": {"Mn": 4.14}}, "structure": {"cell": {"a": 4.914, "b": 7.838, "c": 9.495, "alpha": 69.05, "beta": 79.76, "gamma": 74.23}, "sites": [["N", "2i", 0.0412, 0.8127, 0.8503], ["H", "2i", 0.0746, 0.5218, 0.5915], ["H", "2i", 0.136, 0.7397, 0.3512], ["H", "2i", 0.2514, 0.5176, 0.1716], ["H", "2i", 0.2754, 0.3137, 0.0172], ["H", "2i", 0.3557, 0.9262, 0.7035], ["H", "2i", 0.3944, 0.1827, 0.5214], ["Mn", "1a", 0, 0, 0], ["C", "2i", 0.059, 0.607, 0.6619], ["C", "2i", 0.1216, 0.415, 0.2068], ["C", "2i", 0.1286, 0.3068, 0.1175], ["C", "2i", 0.2203, 0.8297, 0.7248], ["C", "2i", 0.2317, 0.7355, 0.623], ["C", "2i", 0.3385, 0.7696, 0.3529], ["C", "2i", 0.4111, 0.7751, 0.4806], ["C", "2i", 0.5027, 0.8167, 0.2027], ["O", "2i", 0.2487, 0.1601, 0.8092], ["O", "2i", 0.3783, 0.8282, 0.0924]], "relaxed_in": "r²SCAN+rVV10", "starting_structure": "a measured one from the Crystallography Open Database", "slab": {"atoms": 210, "thickness_A": 20.2, "surface_cell": {"a": 9.83, "b": 10.87, "gamma": 65.7}}}, "ground_state": {"method": "r²SCAN+rVV10", "program": "dft", "energy_above_hull_meV_per_atom": 219, "magnetic_order": "antiferromagnetic"}, "notes_on_the_results": {"notes": ["Relaxing moves H atoms by up to 1.5 Å, so the values are of a face that has rearranged, and may no longer end as it was cut.", "The remaining notes are on the crystal's structure and ground state.", "Its volume ends 5% smaller than in the measured structure from which it began. The calculation leaves out thermal and zero-point expansion."]}, "run_times": {"this_property": ["The learned potential PET-OMat, first guess at the structure, which DFT may not use (70 atoms): 37 s on 4 vCPUs (AMD EPYC).", "The learned potential PET-OMat, screening and relaxations of candidate slabs, 6 runs: from 9 s (at most 96 atoms) to 13 min (at most 200 atoms, 1 face) on 16 vCPUs (AMD EPYC), summing to 35 min.", "r²SCAN+rVV10 relaxation in a fixed cell, 6 runs (4 k-points, spin-polarised, cell with vacuum): from 2.5 min (140 atoms, 11 steps) to 6.1 min (210 atoms, 11 steps) on 16 vCPUs, summing to 23 min.", "r²SCAN+rVV10 single point, 11 runs (spin-polarised): from 19 s (70 atoms, 24 k-points) to 2.2 min (210 atoms, 6 k-points, cell with vacuum) on 16 vCPUs (AMD EPYC), summing to 12 min.", "r²SCAN+rVV10 single point (70 atoms, 36 k-points, spin-polarised): 21 s on 16 vCPUs (AMD EPYC).", "r²SCAN+rVV10 single point with band energies, 4 runs (spin-polarised): from 13 s (70 atoms, 12 k-points, bands at 1 k-point) to 5.8 min (210 atoms, 6 k-points, bands at 17 k-points, cell with vacuum) on 16 vCPUs (AMD EPYC), summing to 12 min.", "HSE06 single point with band energies (70 atoms, 12 k-points, bands at 2 k-points, spin-polarised): 51 s on 32 vCPUs (AMD EPYC).", "HSE06 single point, 3 runs (140 atoms, 4 k-points, spin-polarised, cell with vacuum): 4.9 to 5.9 min each on 16 vCPUs, summing to 17 min.", "Together these used 27 vCPU-hours.", "These runs were for 3 cuts of its faces together."]}}